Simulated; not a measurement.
{"formula": "SiO2", "space_group": "Pmma", "property": "relaxed structure and formation energy", "method": {"name": "r²SCAN", "program": "dft", "known_error": "On oxides and halides in our tests, it missed measured formation enthalpies by 0.07 eV per atom and volumes by 1% on average. Its competing phases and elements may have used any of our builds. Put on one zero, their energies agreed within 0.13 meV per atom in nine of ten, but about one magnetic run in fifty ended in another state."}, "notes": ["A learned potential took the relaxation's first steps, and DFT finished it. No distortion of lower symmetry was looked for, except any that an order of spins or orbitals brings, so the crystal may be unstable against one.", "The hull is built from a list of measured and predicted phases of these elements, in the same method. Most of those were relaxed by a learned potential and then loosely by DFT, which in a few left the potential's cell as it was.", "A label such as Si1 counts that element's sites, in the structure's order.", "The formation energy is relative to diamond Si and O₂ molecules.", "The gap in r²SCAN is typically 20 to 30% too narrow, by our tests."], "structure": {"cell": {"a": 5.239, "b": 7.427, "c": 8.13}, "sites": [["Si", "2e", 0.25, 0, 0.1132], ["Si", "4k", 0.25, 0.288, 0.3953], ["O", "2a", 0, 0, 0], ["O", "2f", 0.25, 0.5, 0.3536], ["O", "4h", 0, 0.2355, 0.5], ["O", "4k", 0.25, 0.1788, 0.2253]], "relaxed_in": "r²SCAN", "before_relaxation": {"source": "a calculated one from the Alexandria database", "space_group": "Pmma", "cell": {"a": 5.277, "b": 7.554, "c": 8.156}, "sites": [["Si", "2e", 0.25, 0, 0.1139], ["Si", "4k", 0.25, 0.2915, 0.3933], ["O", "2a", 0, 0, 0], ["O", "2f", 0.25, 0.5, 0.3445], ["O", "4h", 0, 0.242, 0.5], ["O", "4k", 0.25, 0.1778, 0.2256]]}}, "values": {"formation_energy_eV_per_atom": -3.002, "energy_above_hull_meV_per_atom": 20, "cohesive_energy_eV_per_atom": 6.45, "band_gap_eV": 6.17, "gap_is_direct": true, "least_direct_gap_eV": 6.17, "density_g_per_cm3": 1.89, "volume_Å3_per_atom": 17.57, "magnetic_order": "none", "dimensions_of_bonding": 3, "is_polar": false, "nearest_neighbours_Å": {"Si–O": 1.6}, "neighbours": {"Si1": "4 O (2 at 1.60 and 2 at 1.61 Å) [SiO₄ tetrahedron]", "Si2": "4 O (1 at 1.60 and 3 at 1.61 Å) [SiO₄ tetrahedron]", "O1": "2 Si at 1.60 Å (180° apart)", "O2": "2 Si at 1.61 Å (156° apart)", "O3": "2 Si at 1.61 Å (152° apart)", "O4": "2 Si at 1.60 and 1.61 Å (155° apart)"}, "shortest_distances_of_other_pairs_Å": {"Si–Si": 3.12}, "lowest_mixture_of_other_formulas": [{"formula": "Si6O13", "space_group": "C2/m", "share_of_atoms": 0.745, "formation_energy_eV_per_atom": -2.693, "structure_is_from": "the Materials Project"}, {"formula": "Si5O8", "space_group": "P1", "share_of_atoms": 0.255, "formation_energy_eV_per_atom": -2.453, "structure_is_from": "the Materials Project"}], "energy_above_that_mixture_meV_per_atom": -370}, "measured": ["Measured on SiO2 (quartz, P3121): band gap 9.0 eV (approximate).", "Measured on SiO2 (phase not stated): band gap 9.0 eV (300 K).", "Measured on SiO2 (phase not stated): cohesive energy 1864.9 kJ/mol (standard enthalpy of atomization).", "Measured on SiO2 (phase not stated): cohesive energy 433 kcal/mol.", "Measured on SiO2 (phase not stated): cohesive energy 1857 kJ/mol (atomisation enthalpy).", "Measured on SiO2 (phase not stated): density 2.65 g/cm³ (crystalline).", "Measured on SiO2 (tridymite, orthorhombic): density 2.27 g/cm³.", "Measured on SiO2 (cristobalite): formation enthalpy -909.5 kJ/mol (298 K).", "Measured on SiO2 (alpha quartz, P3121): formation enthalpy -910.94 kJ/mol.", "Measured on SiO2 (α-tridymite): formation enthalpy -909.06 kJ/mol (298 K).", "Measured on SiO2 (P42/mnm): optical gap 8.75 eV (single crystal, 290 K, optical absorption threshold).", "Measured on SiO2 (P3221): volume 12.56 Å³/atom (diffraction).", "Measured on SiO2 (P3221): volume 12.55 Å³/atom (diffraction).", "Measured on SiO2 (P3121): volume 12.58 Å³/atom (diffraction)."], "notes_on_the_results": {"notes": ["Through its 4 O, each Si shares corners with 4 Si (Si–O–Si 152 to 180°).", "The crystal lies 20 meV per atom above another structure of this formula, a measured one (COD 9005017) in space group P3_221. That structure has a formation energy of −3.021 eV per atom and 12.6 Å³ per atom, and is listed with 9 atoms in its primitive cell. On its own mesh of k-points, that structure's gap is 6.6 eV in r²SCAN.", "No moments survive from a start with parallel spins.", "The band gap is direct, at Γ."]}, "run_times": {"relaxation_and_ground_state": ["The learned potential PET-MAD, first guess at the structure, which DFT may not use (18 atoms): 12 s on 4 vCPUs (Intel Xeon).", "r²SCAN single point, 2 runs (18 atoms): 13 s (45 k-points, spin-polarised) and 19 s (128 k-points) on 4 vCPUs (Intel Xeon).", "r²SCAN relaxation (18 atoms, 45 k-points, 5 steps): 11 s on 16 vCPUs (Intel Xeon).", "r²SCAN single point with band energies (18 atoms, 45 k-points, bands at 81 k-points): 8 s on 16 vCPUs (Intel Xeon).", "r²SCAN single point with band energies (18 atoms, 45 k-points, bands at 25 k-points): 16 s on 4 vCPUs (Intel Xeon).", "Together these used 9.1 vCPU-minutes."]}}